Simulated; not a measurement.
{"formula": "Ca4In2N", "space_group": "I4_1/amd", "property": "vacancy", "of": {"defect": "Ca vacancy", "site": ["Ca", "8e", 0, 0.25, 0.7939], "charge": 0}, "method": {"name": "r²SCAN supercell, relaxed in a fixed cell", "program": "dft", "known_error": "In 25 pure metals the vacancy's energy was 0.3 eV from the measured one on average and up to 1.1 eV off; no alloy or metallic compound was checked, and of magnetic compounds only two oxides, whose O vacancies were 0.3 and 0.9 eV too high."}, "notes": ["It is in a supercell of 56 atoms that repeats every 9.8 Å.", "Its cell was run without spin, so no moment was looked for.", "In the compound the chemical potential of Ca is at most its element's, and wherever it is lower, the vacancy costs less by as much.", "An element's sites are numbered in the order in which the structure lists them."], "structure": {"origin_choice": 2, "cell": {"a": 4.9, "c": 28.987}, "sites": [["Ca", "8e", 0, 0.25, 0.1242], ["Ca", "8e", 0, 0.25, 0.7939], ["In", "8e", 0, 0.25, 0.2847], ["N", "4a", 0, 0.75, 0.125]], "relaxed_in": "r²SCAN", "starting_structure": "a calculated one from the Materials Project"}, "values": {"formation_energy_with_its_atom_put_in_its_element_eV": 2.37, "the_same_with_no_atom_moved_eV": 3.03, "element_as": "fcc Ca (space group Fm-3m)", "change_of_net_moment_muB": null}, "ground_state": {"method": "r²SCAN", "program": "dft", "energy_above_hull_meV_per_atom": 0, "magnetic_order": "none"}, "notes_on_the_results": {"notes": ["Of the sites that DFT relaxed, the cheapest is Ca2.", "Relaxing moves the nearest atom, N, by 0.18 Å outwards.", "A learned potential (PET-OMat) gave DFT its first guesses, and found no other low minimum by pushing the atoms around this vacancy. Also relaxed: Ca1, 0.03 eV higher (its largest move is Ca's 0.27 Å)."]}, "run_times": {"this_property": ["The learned potential PET-OMat, relaxations of a supercell with a vacancy (55 atoms, 2 defect positions): 26 s on 16 vCPUs (AMD EPYC).", "r²SCAN relaxation in a fixed cell, 3 runs (12 k-points): from 40 s (55 atoms, 4 steps) to 53 s (56 atoms, 4 steps) on 16 vCPUs (AMD EPYC), summing to 2.4 min.", "r²SCAN single point, 5 runs: from 33 s (55 atoms, 12 k-points) to 4.3 min (55 atoms, 120 k-points) on 16 vCPUs (AMD EPYC), summing to 11 min.", "r²SCAN single point (14 atoms, 48 k-points): 12 s on 4 vCPUs (AMD EPYC).", "Together these used 3.6 vCPU-hours.", "Its runs, timed or not, include those on the perfect crystal, but not any shared ones behind its element's energy."]}}